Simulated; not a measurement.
{"formula": "Ba3Sn2O7", "space_group": "I4/mmm", "property": "Seebeck coefficient against doping and temperature", "of": {"carriers": "electrons"}, "method": {"name": "Boltzmann equation at a constant relaxation time, on r²SCAN's bands with spin–orbit coupling", "program": "The DFT code and BoltzTraP2 26.3.1", "known_error": "In our only tests with gaps over 1 eV in r²SCAN, on three oxides and TiCoSb, whose gaps reach 2.2 eV, it fell short of all 14 measured coefficients, typically by a third. Our checks add no k-points between the lines that a note describes, so a value can occasionally be off by several times what they show, above all where many bands cross near an edge, as in a supercell."}, "notes": ["Each mass is that of one parabolic band with as many electrons and the same conductivity or Seebeck coefficient.", "The values without an axis are for grains of all orientations side by side.", "While one sign of carrier conducts, the coefficient depends on how the relaxation time changes with energy, and not on its length. The second set of values has scattering in proportion to the density of states, which in doped crystals missed measurements by more, nearly always falling short, and sometimes had the wrong sign.", "The highest power factor is sought among the dopings of 10¹⁷ to 10²¹ per cm³ that give the coefficient the carriers' own sign, and leave the Fermi level within 0.5 eV of the gap.", "Doping only moves the Fermi level in the static crystal's bands, which is crude at 10²¹ per cm³. Phonon drag and polarons are left out, and whether the crystal can be so doped or so heated isn't calculated.", "The remaining notes are on the crystal's structure and ground state.", "The gap in r²SCAN is typically 20 to 30% too narrow, by our tests."], "caution": "Some of these results are doubtful; see the notes after them.", "values": {"net_doping_per_cm3": [1e+18, 1e+19, 1e+20, 1e+21], "seebeck_coefficient_microvolt_per_K": {"300 K": [-373, -186, -59, null], "600 K": [-468, -274, -111, null], "900 K": [-524, -328, -150, null]}, "seebeck_coefficient_with_scattering_by_density_of_states_microvolt_per_K": {"300 K": [-324, -142, -25, null], "600 K": [-411, -218, -66, null], "900 K": [-467, -272, -106, null]}, "seebeck_coefficient_by_axis_microvolt_per_K": {"a": {"300 K": [-375, -189, -64, null], "600 K": [-474, -280, -118, null], "900 K": [-532, -337, -158, null]}, "c": {"300 K": [-364, -176, -35, null], "600 K": [-441, -245, -64, null], "900 K": [-479, -281, -89, null]}}, "conductivity_over_relaxation_time_1e18_per_ohm_m_s": {"300 K": [0.072, 0.71, 6.4, null], "600 K": [0.068, 0.67, 6.1, null], "900 K": [0.063, 0.63, 5.8, null]}, "conductivity_over_relaxation_time_by_axis_1e18_per_ohm_m_s": {"a": {"300 K": [0.086, 0.85, 8.0, null], "600 K": [0.083, 0.82, 7.9, null], "900 K": [0.08, 0.8, 7.7, null]}, "c": {"300 K": [0.046, 0.44, 3.0, null], "600 K": [0.038, 0.36, 2.5, null], "900 K": [0.03, 0.29, 2.1, null]}}, "fermi_level_above_the_conduction_band_bottom_eV": {"300 K": [-0.04, 0.03, 0.18, null], "600 K": [-0.15, -0.02, 0.17, null], "900 K": [-0.28, -0.09, 0.14, null]}, "conductivity_mass_in_electron_masses": {"300 K": [0.39, 0.4, 0.44, null], "600 K": [0.42, 0.42, 0.46, null], "900 K": [0.44, 0.45, 0.48, null]}, "seebeck_mass_in_electron_masses": {"300 K": [0.39, 0.39, 0.43, null], "600 K": [0.41, 0.41, 0.44, null], "900 K": [0.42, 0.42, 0.44, null]}, "highest_power_factor_over_relaxation_time_1e10_W_per_m_K2_s": {"300 K": 2.7, "600 K": 7.6, "900 K": 13}, "doping_at_that_power_factor_per_cm3": {"300 K": 2e+19, "600 K": 7e+19, "900 K": 1e+20}, "seebeck_coefficient_at_that_power_factor_microvolt_per_K": {"300 K": -128, "600 K": -131, "900 K": -142}, "gap_of_these_bands_eV": 2.62}, "structure": {"cell": {"a": 4.148, "c": 21.564}, "sites": [["Ba", "2a", 0, 0, 0], ["Ba", "4e", 0, 0, 0.1853], ["Sn", "4e", 0, 0, 0.4038], ["O", "2b", 0, 0, 0.5], ["O", "4e", 0, 0, 0.3084], ["O", "8g", 0, 0.5, 0.0952]], "relaxed_in": "r²SCAN", "starting_structure": "a calculated one from the Open Quantum Materials Database"}, "ground_state": {"method": "r²SCAN", "program": "dft", "energy_above_hull_meV_per_atom": 0, "magnetic_order": "none"}, "notes_on_the_results": {"notes": ["The bands have a gap of 2.62 eV, against a gap of 2.62 eV without spin–orbit coupling.", "Within 0.3 eV of their bottom, the conduction bands have minima at Γ (one valley).", "The sums count the calculated bands' states within 1.2 eV of the band edges, with BoltzTraP2's limit on the Fermi function's argument (fd._FD_XMAX) set to 60. For the second set, our script finds the mean squared velocity at each energy in bins of 0.005 meV, on up to eight randomly shifted k-meshes.", "BoltzTraP2 interpolated the bands from 350 k-points that symmetry leaves distinct, and misses further points near the edges by about 1 meV. The crystal's lattice planes lie up to 10.8 Å apart, so each k-point near a band edge was put on a line of 12 across the zone, at right angles to those planes. As a check, the sums were repeated with lines of half as many, and with a Fourier series that is smoother from one line to the next, each time with other random shifts. That changes the given tables of Seebeck coefficients and conductivities by 1% or less, with a coefficient's size taken as at least 86 μV/K and at most 500.", "A null Seebeck coefficient at one doping is where the Fermi level would lie over 0.5 eV beyond the gap, which wasn't calculated."]}, "run_times": {"this_property": ["r²SCAN+SOC single point with band energies, 4 runs (12 atoms, 64 k-points): from 12 s (bands at 26 k-points) to 71 s (bands at 229 k-points) on 16 vCPUs, summing to 2.0 min.", "BoltzTraP2, band interpolation and Boltzmann transport, 3 runs (12 atoms, 13 bands): from 33 s (217 irreducible k-points) to 38 s (350 irreducible k-points) on 4 vCPUs (AMD EPYC), summing to 1.8 min.", "BoltzTraP2, band interpolation and search for valleys (12 atoms, 13 bands, 127 irreducible k-points): 3 s on 4 vCPUs (AMD EPYC).", "Together these used 40 vCPU-minutes."]}}